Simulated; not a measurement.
{"formula": "K2Se", "space_group": "Fm-3m", "property": "relaxed structure and ground state", "method": {"name": "AM05", "program": "VASP 6.6.1", "in_general": "The crystal is relaxed with density functional theory in VASP, a plane-wave PAW code, using AM05, a GGA functional, with spin. DFT starts from a learned potential's guess (PET-MAD or PET-OMat) where that lies near the starting structure, and from the starting structure too where the guess goes far. A few collinear magnetic orders are tried wherever a moment survives, and the relaxation keeps the starting symmetry unless such an order lowers it. All this is at 0 K, for perfectly ordered crystals, without zero-point energy, spin–orbit coupling, a Hubbard U or long-range dispersion forces. VASP gives the energies, forces and stresses, and our own optimiser moves the atoms and the cell, with the stress corrected for the finite cutoff."}, "values": {"volume_Å3_per_atom": 37.85, "density_g_per_cm3": 2.3, "formation_energy_eV_per_atom": -1.071, "band_gap_eV": 2.24, "least_direct_gap_eV": 2.37, "magnetic_order": "none"}, "structure": {"cell": {"a": 7.687}, "sites": [["K", "8c", 0.25, 0.25, 0.25], ["Se", "4a", 0, 0, 0]], "relaxed_in": "AM05", "starting_structure": "a measured one from the Crystallography Open Database", "before_relaxation": {"space_group": "Fm-3m", "cell": {"a": 7.676}, "sites": [["K", "8c", 0.25, 0.25, 0.25], ["Se", "4a", 0, 0, 0]]}}, "measured": ["Measured at an unlisted temperature: a = 7.676 Å (Zintl et al., Zeitschrift für Elektrochemie und angewandte physikalische Chemie 40, 588, 1934; COD 1011376). Cells that old were often given in kX units, and so may be 0.2% too short. The relaxed volume is 0.4% larger."], "notes_on_the_results": {"notes": ["Relaxed K₂Se: space group Fm-3m, 3 atoms in the primitive cell, 37.85 Å³ per atom, 2.30 g/cm³", "Neighbours: K has 4 Se at 3.33 Å [KSe₄ tetrahedron]. Se has 8 K at 3.33 Å [SeK₈ cube]. The shortest K–K distance is 3.84 Å.", "Formation energy: −1.071 eV per atom, from bcc K (space group Im-3m) and trigonal Se (space group P3_121).", "Magnetism: no moments survive from a start with parallel spins.", "Band gap (AM05): 2.24 eV, indirect, from X to Γ. The least direct gap is 2.37 eV, at Γ."]}, "run_times": {"this_calculation": ["VASP, AM05 single point (3 atoms, 4×4×4 k-mesh, spin-polarised, light settings): 19 s on 16 vCPUs (AMD EPYC).", "The learned potential PET-OMat, finite-difference Hessian to precondition DFT's relaxation, 2 runs (3 atoms): 10 to 12 s each on 4 vCPUs (AMD EPYC).", "VASP, AM05 relaxation, 2 runs (3 atoms, 3 steps): 31 s (4×4×4 k-mesh) and 36 s (6×6×6 k-mesh) on 16 vCPUs.", "VASP, AM05 single point with band energies (3 atoms, 5×5×5 k-mesh, bands at 41 k-points): 19 s on 16 vCPUs (Intel Xeon).", "Together these used 29 vCPU-minutes."]}}